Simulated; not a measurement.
{"formula": "Ag2Cu2TiS4", "space_group": "I-42m", "property": "Raman spectrum", "method": {"name": "harmonic modes at Γ, from force constants, Born charges and Raman tensors by perturbation theory in r²SCAN, with Placzek's formula for a powder's areas at 532 nm and 300 K, off resonance", "program": "The DFT code, with our own scripts for the modes, their symmetries and their areas", "known_error": "In our tests on 40 insulators, half of 110 measured Raman lines were met within 1.4%, and nine in ten within 7%; the line of largest area was the one that is measured strongest in 8 of 10 crystals (whose spectra we took from memory), and no efficiency was set against a measured one."}, "notes": ["Strongest means of largest area. Widths aren't calculated, and a narrow line may stand taller.", "Only a few kinds of bond are examined in naming a mode's motion, so it may also stretch others.", "Copper's filled 3d levels lie too high in r²SCAN, which often makes the gap far too narrow, so the electrons' response may be several times too large.", "Stability away from Γ wasn't calculated.", "The remaining notes are on the crystal's structure and ground state.", "r²SCAN puts Cu's and Ag's filled d levels too high, so such a compound's gap is typically 0.6 to 1.1 eV too narrow, and can close."], "caution": "Some of these results are doubtful; see the notes after them.", "values": {"lines_allowed_by_symmetry": 15, "strongest_line_cm-1": 397, "strongest_line_percent_of_area": 35, "strongest_line_efficiency_1e-9_per_cm_per_sr": 3700, "total_efficiency_1e-9_per_cm_per_sr": 10000, "lines": [{"frequency_cm-1": 47, "symmetry": "E", "area_percent_of_strongest": null, "kinetic_energy_and_motion": "Ag 78%"}, {"frequency_cm-1": 69, "symmetry": "E", "area_percent_of_strongest": 78, "kinetic_energy_and_motion": "Ag 66%, Cu 22%"}, {"frequency_cm-1": 91, "symmetry": "A1", "area_percent_of_strongest": "<1", "kinetic_energy_and_motion": "Ag 97%"}, {"frequency_cm-1": 118, "symmetry": "B2", "area_percent_of_strongest": "<1", "kinetic_energy_and_motion": "Cu 56%, Ag 41%"}, {"frequency_cm-1": 124, "symmetry": "E", "area_percent_of_strongest": 12, "kinetic_energy_and_motion": "Cu 71%"}, {"frequency_cm-1": 179, "symmetry": "B2", "area_percent_of_strongest": 28, "kinetic_energy_and_motion": "Ti 43%, S 29%, Ag 18%"}, {"frequency_cm-1": 193, "symmetry": "E", "area_percent_of_strongest": 17, "kinetic_energy_and_motion": "Cu 49%, S 32%, Ti 16%"}, {"frequency_cm-1": 225, "symmetry": "E", "area_percent_of_strongest": 10, "kinetic_energy_and_motion": "S 83%; stretches Cu–S"}, {"frequency_cm-1": 241, "symmetry": "B2", "area_percent_of_strongest": 1, "kinetic_energy_and_motion": "S 84%"}, {"frequency_cm-1": 260, "symmetry": "E", "area_percent_of_strongest": "<1", "kinetic_energy_and_motion": "S 80%; stretches Cu–S"}, {"frequency_cm-1": 263, "symmetry": "A1", "area_percent_of_strongest": 19, "kinetic_energy_and_motion": "S 98%"}, {"frequency_cm-1": 272, "symmetry": "B1", "area_percent_of_strongest": 13, "kinetic_energy_and_motion": "S 100%; stretches Cu–S"}, {"frequency_cm-1": 397, "symmetry": "A1", "area_percent_of_strongest": 100, "kinetic_energy_and_motion": "S 99%; stretches Ti–S"}, {"frequency_cm-1": 420, "symmetry": "B2", "area_percent_of_strongest": 2, "kinetic_energy_and_motion": "S 60%, Ti 39%; stretches Ti–S"}, {"frequency_cm-1": 426, "symmetry": "E", "area_percent_of_strongest": "<1", "kinetic_energy_and_motion": "S 51%, Ti 47%; stretches Ti–S"}], "optical_modes_by_where_symmetry_allows_them": {"Raman": "3A1 + B1", "Raman and infrared": "4B2 + 7E", "neither Raman nor infrared": "2A2"}, "mean_electronic_permittivity": 7.33}, "structure": {"cell": {"a": 5.528, "c": 11.691}, "sites": [["Ag", "4e", 0, 0, 0.2545], ["Cu", "4c", 0, 0.5, 0], ["Ti", "2a", 0, 0, 0], ["S", "8i", 0.2453, 0.2453, 0.107]], "relaxed_in": "r²SCAN", "starting_structure": "a calculated one, made by putting other elements into a structure from the Materials Project or the Crystallography Open Database and relaxing it with the learned potential PET-OMat"}, "ground_state": {"method": "r²SCAN", "program": "dft", "energy_above_hull_meV_per_atom": 0, "magnetic_order": "none"}, "notes_on_the_results": {"notes": ["Its lines under 50 cm⁻¹ aren't counted among the strongest, in the shares or in the efficiencies. They lie close to the laser's own line, and their areas go nearly as the inverse square of an unsure frequency. As calculated, and in percent of the strongest line above 50 cm⁻¹, the area is 6 at 47 cm⁻¹.", "The line at 69 cm⁻¹ is 78% as strong as the strongest, so the calculation's error could make them change places.", "In the vibration at 397 cm⁻¹, with the largest move of an atom taken as 0.1 Å, the first-order changes of length include +0.10 Å for Ti–S (2.29 Å long), +0.03 Å for Cu–S (2.32 Å long) and −0.10 to +0.02 Å for Ag–S (2.57 to 2.58 Å long).", "With a least direct gap of only 1.93 eV in r²SCAN, the Raman strengths are rough, and in our test a gap of 1.2 eV gave ZnO the wrong strongest line. They grow fast as a gap narrows, so any error in the gap shows in them, and a laser of 2.33 eV that is near the real gap, or above it, gives other strengths, by resonance.", "Polar modes are given at their transverse frequencies, with only the Raman area that is scattered within about 15 cm⁻¹ of those. Their longitudinal and oblique waves scatter at other frequencies, up to 445 cm⁻¹, and are left out of the lines, the total and the shares."]}, "run_times": {"this_property": ["r²SCAN DFPT Γ-point phonons, permittivity and Born charges with their ground state (9 atoms, 75 k-points, further k-points of its own for the field's response): 24 s on 16 vCPUs (AMD EPYC).", "r²SCAN DFPT Raman tensors and χ⁽²⁾ with their ground state (9 atoms, 4×4×4 k-mesh, 6×6×6 k-mesh for the density and further k-points of its own for the field's response): 37 s on 16 vCPUs (AMD EPYC).", "Together these used 16 vCPU-minutes."]}}